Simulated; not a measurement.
{"formula": "Ba4GaSn3", "space_group": "Pmm2", "property": "Mössbauer parameters", "of": {"nucleus": "119Sn"}, "method": {"name": "r²SCAN", "program": "dft", "known_error": "These runs use the DFT code's usual PAW data, as the ground state did."}, "notes": ["The parameters are for atoms at rest. Velocities are for the γ ray of 23.87 keV. The splitting has the sign of eQVzz, for the excited level's tabulated quadrupole moment Q of −132 mb (Stone, IAEA, INDC(NDS)-0833, 2021). A site's number counts its element's sites in the structure's order.", "The hyperfine field rests on the calculated magnetic order, leaves out its orbital and dipolar parts, and isn't given as a value. At Sb in Pd₂MnSb it was 15% too large (Phys. Rev. C 13, OSTI 7362589).", "The isomer shift is against CaSnO₃ or SnO₂, from the density at the nucleus by a straight line that is fitted to the measured shifts of 27 sites. How well it ranks similar crystals hasn't been tested.", "Spin–orbit coupling is left out, which can move the gradients at and beside Sn. In our tests it moved some heavy elements' by next to nothing, and Bi's in Bi₂Se₃ by over half.", "The gradients are those of the magnetic state, whose order, uneven filling of the orbitals or slight distortion can give a site a gradient or an asymmetry that the structure's symmetry forbids.", "Where the asymmetry is near 1, the signs and Vzz's axis say little."], "caution": "The crystal's structure or ground state is in some doubt; see the notes after the results.", "values": {"sites": {"Sn1": {"isomer_shift_mm_per_s": 2.02, "quadrupole_splitting_mm_per_s": 1.78, "Vzz_1e21_V_per_m2": -20.2, "asymmetry": 0.63, "Vzz_axis": "along b", "contact_hyperfine_field_T": null}, "Sn2": {"isomer_shift_mm_per_s": 1.95, "quadrupole_splitting_mm_per_s": 0.98, "Vzz_1e21_V_per_m2": 10.2, "asymmetry": 0.99, "contact_hyperfine_field_T": null}, "Sn3": {"isomer_shift_mm_per_s": 2.02, "quadrupole_splitting_mm_per_s": 1.78, "Vzz_1e21_V_per_m2": -20.2, "asymmetry": 0.64, "Vzz_axis": "along b", "contact_hyperfine_field_T": null}}, "mean_isomer_shift_mm_per_s": 2.0}, "structure": {"cell": {"a": 4.663, "b": 5.283, "c": 12.68}, "sites": [["Ba", "1a", 0, 0, 0], ["Ba", "1b", 0, 0.5, 0.4954], ["Ba", "1c", 0.5, 0, 0.7234], ["Ba", "1d", 0.5, 0.5, 0.2265], ["Ga", "1a", 0, 0, 0.2911], ["Sn", "1b", 0, 0.5, 0.7896], ["Sn", "1c", 0.5, 0, 0.4258], ["Sn", "1d", 0.5, 0.5, 0.9329]], "relaxed_in": "r²SCAN", "starting_structure": "a calculated one from the Materials Project"}, "ground_state": {"method": "r²SCAN", "program": "dft", "energy_above_hull_meV_per_atom": 32, "magnetic_order": "ferromagnetic", "kind_of_order_is_decided_in_this_method": false}, "notes_on_the_results": {"notes": ["At Sn1 the calculation gives a contact hyperfine field of +0.8 T, counted as positive along the crystal's net spin moment.", "At Sn2 the asymmetry is so near 1 that the quadrupole splitting and Vzz have no sign.", "At Sn2 the calculation gives a contact hyperfine field of zero.", "At Sn3 the calculation gives a contact hyperfine field of −0.6 T, counted as positive along the crystal's net spin moment.", "By Löwdin's projections in the DFT code, Sn1's valence shell holds 1.39 s and 2.94 p electrons, of which the p orbital along the axis of Vzz holds 1.17 electrons, and the two across it 0.89 each on average; Sn2's valence shell holds 1.35 s and 2.99 p electrons, of which the p orbital along the axis of Vzz holds 1.10 electrons, and the two across it 0.94 each on average; Sn3's valence shell holds 1.39 s and 2.94 p electrons, of which the p orbital along the axis of Vzz holds 1.17 electrons, and the two across it 0.89 each on average. These counts move charge from anions to cations, so they compare only between sites with like neighbours, and to about 0.03 electron. In our tests such counts followed large changes of a gradient, but not always those of about 10%. In a few test crystals an s electron was worth about +3.6 mm/s of shift, and a p electron −0.4.", "The remaining notes are on the crystal's structure and ground state.", "The magnetic order is undecided, since no order with opposed spins was tried. DFT often gives a metal weak moments that the real one lacks, so this one's may not be real."]}, "run_times": {"this_property": ["r²SCAN single point with electric field gradients (8 atoms, 1,300 k-points, spin-polarised): 2.3 min on 16 vCPUs (Intel Xeon).", "r²SCAN single point with electric field gradients on a coarser k-mesh as a check (8 atoms, 616 k-points, spin-polarised): 2.6 min on 4 vCPUs (Intel Xeon).", "r²SCAN single point, 2 runs (8 atoms, 288 k-points, spin-polarised): 56 to 66 s each on 16 vCPUs (AMD EPYC).", "Together these used 79 vCPU-minutes."]}}